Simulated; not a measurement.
{"formula": "Ge2As2Se5", "space_group": "P-3m1", "property": "lattice thermal conductivity", "of": {"temperature_K": 300}, "method": {"name": "harmonic phonons by finite displacements in r²SCAN+rVV10", "program": "Our DFT code for the forces and phonopy 4.13 for the interpolation, with our own scripts for the force constants and sums", "known_error": "In our tests of r²SCAN, 11 of 136 crystals with a measured structure had an imaginary mode, and in 7 crystals whose lowest mode was at 20i to 73i cm⁻¹, VASP's lay within 9 cm⁻¹ of it."}, "caution": "Some of these results are doubtful; see the notes after them.", "values": {"conductivity_W_per_m_K": null}, "structure": {"cell": {"a": 3.849, "c": 15.819}, "sites": [["Ge", "2d", "1/3", "2/3", 0.1059], ["As", "2c", 0, 0, 0.3195], ["Se", "1a", 0, 0, 0], ["Se", "2d", "1/3", "2/3", 0.408], ["Se", "2d", "1/3", "2/3", 0.7919]], "relaxed_in": "r²SCAN+rVV10", "starting_structure": "a calculated one from the Alexandria database"}, "ground_state": {"method": "r²SCAN+rVV10", "program": "our DFT code", "energy_above_hull_meV_per_atom": 98, "magnetic_order": "none"}, "notes_on_the_results": {"notes": ["No conductivity was calculated, since the Boltzmann equation needs every phonon to be real.", "There are imaginary modes at 4 of the 4 wavevectors that were calculated. The lowest calculated mode is 78i cm⁻¹ at Γ. It has 43% of its kinetic energy on Se, 37% on As and 20% on Ge, and moves the atoms mostly perpendicular to c. As moves furthest. So the crystal would distort at 0 K, unless zero-point motion prevents it. Heat can make such a structure stable, which harmonic phonons can't show.", "The remaining notes are on the crystal's structure and ground state.", "At its size, the gap in r²SCAN+rVV10 is typically 20 to 40% too narrow, by our tests, and can be under half the real one."]}, "run_times": {"this_property": ["Our DFT code, r²SCAN+rVV10 single point (9 atoms, 288 k-points): 11 s on 4 vCPUs (AMD EPYC).", "Our DFT code, r²SCAN+rVV10 single point, 36 runs: from 19 s (9 atoms, 288 k-points) to 89 s (18 atoms, 144 k-points) on 16 vCPUs (AMD EPYC), summing to 24 min.", "Our DFT code, r²SCAN DFPT permittivity and Born charges with their ground state (9 atoms, 225 k-points, 900-point k-mesh for the density and further k-points of its own for the field's response): 1.8 min on 16 vCPUs (AMD EPYC).", "phonopy, phonon spectrum and thermal properties from given force constants (9 atoms): 2 s on 4 vCPUs (AMD EPYC).", "phonopy, phonon density of states from given force constants (9 atoms): 2 s on 4 vCPUs (AMD EPYC).", "Together these used 7.0 vCPU-hours."]}}